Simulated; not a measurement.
{"formula": "NbSiP", "space_group": "I4/mmm", "property": "orbital make-up of the electronic states", "method": {"name": "r²SCAN, with Löwdin's projections of the states", "program": "our DFT code", "known_error": "In our tests on 61 crystals, our DFT code and VASP agreed within 0.05 eV on a centre and 1 point on a share nine times in ten, but another choice of orbitals often changes a share by 10 to 60% of itself, and typically moves a centre by 0.1 eV, or by 0.3 for an early metal's d and 0.7 for a metal's p."}, "notes": ["Our DFT code projects the states on free atoms' orbitals, made orthogonal by Löwdin's method, and our own script averages over energy, so counts and shares are approximate.", "A shell's centre is the mean energy of the middle 80% of its filled states, over all its element's atoms, and its marks are the means around their 10% and 90% points. Its count includes its share of the bonds, so a formally empty shell has one too.", "Energies are from the Fermi level, and states are counted down to −17 eV. A shell may have gaps between its marks, so its centre is a mean and needn't be a level. Weight in a distant band can pull a mark far out, and the centre too.", "Densities of states are of both spins, and are converged to about 5%, except beside narrow peaks and in dips. Those at the Fermi level are averaged over about 0.1 eV, so beside a steep edge they take in its tail.", "The rest of the states lies in shells that aren't named, such as most elements' outer s, or in no orbital, as between the atoms. Most metals' empty p shells aren't projected on, so their neighbours' counts and shares take in part of that weight."], "caution": "The crystal's structure or ground state is in some doubt; see the notes after the results.", "structure": {"cell": {"a": 3.429, "c": 16.185}, "sites": [["Nb", "4e", 0, 0, 0.1251], ["Si", "4d", 0, 0.5, 0.25], ["P", "4e", 0, 0, 0.4333]], "relaxed_in": "r²SCAN", "starting_structure": "a calculated one from the Alexandria database"}, "values": {"filled_shells": {"Nb 4d": {"electrons_per_atom": 4.5, "centre_eV": -3.23, "lower_mark_eV": -7.8, "upper_mark_eV": -0.6}, "Si 3p": {"electrons_per_atom": 2.7, "centre_eV": -4.89, "lower_mark_eV": null, "upper_mark_eV": -2.2}, "P 3p": {"electrons_per_atom": 3.5, "centre_eV": -4.41, "lower_mark_eV": -7.8, "upper_mark_eV": -2.1}}, "states_at_the_fermi_level_per_eV_per_atom": 0.38, "mean_states_per_eV_per_atom_in_ranges_from_the_fermi_level": {"−1.5 to 0 eV": 0.31, "−0.3 to 0 eV": 0.33, "0 to 0.3 eV": 0.34, "0 to 1.5 eV": 0.42}, "shares_at_the_fermi_level_percent": {"Nb 4d": 69, "P 3p": 9, "Si 3p": 8, "the rest": 15}, "states_at_the_fermi_level_per_eV_per_atom_of_its_element": {"Nb 4d": 0.79, "Si 3p": 0.089, "P 3p": 0.1}}, "ground_state": {"method": "r²SCAN", "program": "our DFT code", "energy_above_hull_meV_per_atom": 106, "magnetic_order": "none"}, "notes_on_the_results": {"notes": ["Part of Si 3p lies far down, among the s bands, which pull its lower mark down to −10.3 eV, so that isn't given as a value.", "Within 1.5 eV of the Fermi level the density of states, per eV and atom and averaged over about 0.1 eV, is highest (0.62) at the upper end of that range. Within 1.5 eV of the Fermi level it is lowest (0.22) at −1.35 eV.", "The remaining notes are on the crystal's structure and ground state.", "Another structure of this formula, one built by analogy with a form of NbSiAs, in space group P4/nmm, lies 90 meV per atom below the crystal."]}, "run_times": {"this_property": ["Our DFT code, r²SCAN single point with density of states (6 atoms, 11×11×11 k-mesh, 20×20×20 k-mesh for the density of states): 19 s on 16 vCPUs (Intel Xeon)."]}}